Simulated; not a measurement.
{"formula": "YNi4In", "space_group": "F-43m", "property": "optical response and colour of a metal", "method": {"name": "r²SCAN", "program": "dft", "known_error": "In our tests on 21 metals, its reflectance near 633 nm missed the measured one by 4 percentage points in the median, but by 19 to 28 in copper, TiN and AuAl₂, and in an earlier test by 38 in VN."}, "notes": ["The spectrum is that of independent particles, without local fields or spin–orbit coupling. The free electrons' damping isn't calculated, but taken as 0.1 eV. The transitions between bands are smeared by 0.1 eV, and their lifetimes, which would smooth peaks and dips, are left out.", "A reflectance is a flat surface's at normal incidence, and the colour is that of its mirror reflection in daylight. They and ε are means over polarisations. The film is free-standing and has that mean ε, and the sunlight is AM1.5G. The sphere is far smaller than the wavelength, and a value for a range is a mean over photon energy.", "The lowest plasmon is taken as the first energy at which ε₁ rises through zero with an ε₂ under 2, or under 5 if that zero is sharp. The strongest peak of energy loss can lie far higher. Over 8 eV ε₁ often grazes zero, so the plasmon can be many eV wide, and another zero could have counted. Its energy hasn't been tested against measurement."], "structure": {"cell": {"a": 6.989}, "sites": [["Y", "4a", 0, 0, 0], ["Ni", "16e", 0.6238, 0.6238, 0.6238], ["In", "4c", 0.25, 0.25, 0.25]], "relaxed_in": "r²SCAN", "starting_structure": "a calculated one from the Materials Cloud three-dimensional crystals database, as copied in the data set Massive Atomic Diversity"}, "values": {"unscreened_plasma_energy_of_free_electrons_eV": 3.18, "lowest_plasmon_eV": 13.86, "interband_onset_eV": null, "reflectance_percent": {"450 nm": 45, "550 nm": 49, "633 nm": 57, "650 nm": 61}, "permittivity_at_633_nm": {"ε1": -5.6, "ε2": 12}, "interband_ε2": {"0.5 eV": 126, "0.75 eV": 60, "1 eV": 50, "1.25 eV": 38, "1.5 eV": 29, "2 eV": 12, "3 eV": 9.4, "5 eV": 9.8}, "plasmonic_quality_−ε1/ε2_at_633_nm": 0.47, "colour_CIELAB": {"L*": 76, "a*": 2, "b*": 4, "C*": 5}, "sunlight_absorbed_by_an_opaque_piece_percent": 39, "daylight_through_a_10_nm_film_percent": 33, "absorption_of_a_small_sphere_in_water_um2_per_um3": {"400 to 700 nm": 21, "700 to 1350 nm": 4.3}, "mean_interband_ε2_from_800_to_2500_nm": 53}, "ground_state": {"method": "r²SCAN", "program": "dft", "energy_above_hull_meV_per_atom": 0, "magnetic_order": "none"}, "notes_on_the_results": {"notes": ["The mean ε₁ first rises through zero at 0.28 eV, but with an ε₂ of 102 that is too damped to count as a plasmon. The lowest zero that is sharp, or has little loss, is the plasmon at 13.86 eV.", "Up to 8 eV, the mean ε₂ of the transitions between bands has local peaks of 129 at 0.5 eV and 16 at 3.9 eV. It is already over 1 at 0.3 eV, the lowest energy that is looked at, so no onset is given. A clear window, in which it stays under 1 just above the plasmon, is looked for only where the plasmon lies under 5 eV.", "Between 0.5 and 5 eV, a small sphere of it in water absorbs with its most prominent peak at 2.96 eV, where its cross-section for each volume is 28 μm² per μm³ and ε is 0.52 + 9.6i. By 5 eV that cross-section has risen further, to 52. The sphere's plasmon needs ε₁ near −3.5 and a small ε₂."]}, "run_times": {"this_property": ["r²SCAN single point with independent-particle optics (6 atoms, 9×9×9 k-mesh, 52 empty bands): 3.6 min on 4 vCPUs (AMD EPYC)."]}}